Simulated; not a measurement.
{"series": "Core levels after adsorption of the hydrides of Ge, As, Se and Br on bare β-Si₃N₄(0001)", "what_changes": "the element", "about": "These values are gathered from the members' own records, and the series may have further members that aren't given here. A pair of members is compared in the methods that have both. The methods disagree on it if two put it in opposite orders, each by more than any stated margin, and it's otherwise too close to tell if one is within that margin. Signs are counted likewise. A percentage is null where the mean size is within the margin. Agreement between methods doesn't show that they're right.", "quantities": [{"quantity": "shift of the named atom's line from the free molecule's, in eV", "methods_and_checks": ["Plane-wave PAW DFT in VASP 6.6.1, as the difference of total energies with and without a core hole, corrected on a surface for the hole's periodic images. Each functional takes the same structure, which r²SCAN+rVV10 in our DFT code relaxed, mostly from a learned potential's proposal. Each element's binding energies are tied to one measured line, so the functionals' agreement on their size shows little, and it's their changes between members that test them. The runs have a frozen core, and on our test molecules r²SCAN's 2p shifts of Al, Si, P and S were on average 6 to 7% larger than all-electron PySCF's, by up to 0.6 eV, and some metals' were off by as large a share or more. A small shift whose initial- and final-state parts nearly cancel can be off by a larger one. A member with unlike atoms of an element gives the sort that its note names. Unless the quantity names an element, that atom can be of another element from one member to the next, as the one that binds comes first. Outside metals each face has its own zero, its vacuum level, so a change of binding energy between faces includes that of their potentials, and spectra wouldn't show it as it stands. Members can differ in their site and coverage, and their own records have the known errors."], "members": [{"member": "GeH4", "note": "3d5/2 of Ge in GeH4, bonded to 4 H; counted from free GeH4's Ge bonded to 4 H; its sort is unchecked against measurements", "r²SCAN": -0.27, "HSE06": -0.12, "PBEsol": -0.4}, {"member": "AsH3", "note": "3d5/2 of As in AsH3, bonded to 3 H, and to Si of the surface; counted from free AsH3's As bonded to 3 H; its sort is unchecked against measurements", "r²SCAN": 0.32, "HSE06": 0.37, "PBEsol": 0.22}, {"member": "HBr", "note": "3d5/2 of Br in HBr, bonded to H, and to Si of the surface; counted from free HBr's Br bonded to H; its sort is unchecked against measurements", "r²SCAN": 0.11, "HSE06": 0.14, "PBEsol": -0.01}], "agreement": {"margin": 0.1, "all methods": {"on_each_member's_sign": {"agree": 2, "disagree": 0, "too_close_to_tell": 1}, "on_each_pair's_order": {"agree": 3, "disagree": 0}}, "HSE06 against r²SCAN": {"on_each_member's_sign": {"agree": 3, "disagree": 0}, "on_each_pair's_order": {"agree": 3, "disagree": 0}, "mean_difference": 0.0767, "mean_absolute_difference_as_percent_of_the_mean_size": 32.9, "mean_absolute_difference_in_changes_between_members_as_percent_of_their_mean_size": 20.3}, "PBEsol against r²SCAN": {"on_each_member's_sign": {"agree": 2, "disagree": 0, "too_close_to_tell": 1}, "on_each_pair's_order": {"agree": 3, "disagree": 0}, "mean_difference": -0.117, "mean_absolute_difference_as_percent_of_the_mean_size": 50.0, "mean_absolute_difference_in_changes_between_members_as_percent_of_their_mean_size": 5.1}}}, {"quantity": "shift from the substrate's own line, of a surface atom that the species has changed, in eV", "methods_and_checks": ["Plane-wave PAW DFT in VASP 6.6.1, as the difference of total energies with and without a core hole, corrected on a surface for the hole's periodic images. Each functional takes the same structure, which r²SCAN+rVV10 in our DFT code relaxed, mostly from a learned potential's proposal. Each element's binding energies are tied to one measured line, so the functionals' agreement on their size shows little, and it's their changes between members that test them. The runs have a frozen core, and on our test molecules r²SCAN's 2p shifts of Al, Si, P and S were on average 6 to 7% larger than all-electron PySCF's, by up to 0.6 eV, and some metals' were off by as large a share or more. A small shift whose initial- and final-state parts nearly cancel can be off by a larger one. A member with unlike atoms of an element gives the sort that its note names. Unless the quantity names an element, that atom can be of another element from one member to the next, as the one that binds comes first. Outside metals each face has its own zero, its vacuum level, so a change of binding energy between faces includes that of their potentials, and spectra wouldn't show it as it stands. Members can differ in their site and coverage, and their own records have the known errors."], "members": [{"member": "GeH4", "note": "2p3/2 of surface Si bonded to 3 N and H; its sort is unchecked against measurements", "r²SCAN": 0.07, "HSE06": 0.15, "PBEsol": 0.06}, {"member": "AsH3", "note": "2p3/2 of surface Si bonded to 3 N, and to As of the species; its sort is unchecked against measurements", "r²SCAN": -0.03, "HSE06": 0.02, "PBEsol": -0.01}, {"member": "HBr", "note": "2p3/2 of surface Si bonded to 3 N, and to Br of the species; its sort is unchecked against measurements", "r²SCAN": 0.37, "HSE06": 0.46, "PBEsol": 0.36}], "agreement": {"margin": 0.1, "all methods": {"on_each_member's_sign": {"agree": 1, "disagree": 0, "too_close_to_tell": 2}, "on_each_pair's_order": {"agree": 2, "disagree": 0, "too_close_to_tell": 1}}, "HSE06 against r²SCAN": {"on_each_member's_sign": {"agree": 1, "disagree": 0, "too_close_to_tell": 2}, "on_each_pair's_order": {"agree": 2, "disagree": 0, "too_close_to_tell": 1}, "mean_difference": 0.0733, "mean_absolute_difference_as_percent_of_the_mean_size": 46.8, "mean_absolute_difference_in_changes_between_members_as_percent_of_their_mean_size": 10.0}, "PBEsol against r²SCAN": {"on_each_member's_sign": {"agree": 1, "disagree": 0, "too_close_to_tell": 2}, "on_each_pair's_order": {"agree": 2, "disagree": 0, "too_close_to_tell": 1}, "mean_difference": 0.0, "mean_absolute_difference_as_percent_of_the_mean_size": 8.5, "mean_absolute_difference_in_changes_between_members_as_percent_of_their_mean_size": 7.5}}}]}